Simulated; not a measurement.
{"formula": "Zn3In2F8", "space_group": "C2/m", "property": "Seebeck coefficient against doping and temperature", "of": {"carriers": "electrons"}, "method": {"name": "Boltzmann equation at a constant relaxation time, on r²SCAN's bands with spin–orbit coupling and without rVV10", "program": "The DFT code and BoltzTraP2 26.3.1", "known_error": "In our only tests with gaps over 1 eV in r²SCAN, on three oxides and TiCoSb, whose gaps reach 2.2 eV, it fell short of all 14 measured coefficients, typically by a third."}, "notes": ["BoltzTraP2 interpolated the bands from 440 k-points that symmetry leaves distinct, and misses further points near the edges by about 1 meV.", "Each mass is that of one parabolic band with as many electrons and the same conductivity or Seebeck coefficient.", "The values without an axis are for grains of all orientations side by side. In so low a symmetry the axes are the conductivity's principal ones, which are found anew at each doping and temperature.", "While one sign of carrier conducts, the coefficient depends on how the relaxation time changes with energy, and not on its length. The second set of values has scattering in proportion to the density of states, which in doped crystals missed measurements by more, nearly always falling short, and sometimes had the wrong sign.", "The highest power factor is sought among the dopings of 10¹⁷ to 10²¹ per cm³ that give the coefficient the carriers' own sign, and leave the Fermi level within 0.5 eV of the gap.", "Doping only moves the Fermi level in the static crystal's bands, which is crude at 10²¹ per cm³. Phonon drag and polarons are left out, and whether the crystal can be so doped or so heated isn't calculated.", "The remaining notes are on the crystal's structure and ground state.", "The gap of a halide in r²SCAN+rVV10 is typically 25 to 35% too narrow, by our tests."], "values": {"net_doping_per_cm3": [1e+18, 1e+19, 1e+20, 1e+21], "seebeck_coefficient_microvolt_per_K": {"300 K": [-558, -363, -189, -62], "600 K": [-670, -472, -279, -113], "900 K": [-724, -526, -330, -147]}, "seebeck_coefficient_with_scattering_by_density_of_states_microvolt_per_K": {"300 K": [-451, -258, -107, -42], "600 K": [-587, -390, -208, -80], "900 K": [-660, -462, -271, -112]}, "seebeck_coefficient_by_axis_microvolt_per_K": {"best conducting": {"300 K": [-541, -348, -197, -61], "600 K": [-678, -480, -285, -111], "900 K": [-726, -527, -330, -143]}, "second": {"300 K": [-575, -379, -176, -75], "600 K": [-644, -446, -254, -130], "900 K": [-746, -548, -352, -165]}, "third": {"300 K": [-559, -365, -197, -49], "600 K": [-688, -491, -299, -94], "900 K": [-699, -501, -305, -129]}}, "conductivity_over_relaxation_time_1e18_per_ohm_m_s": {"300 K": [0.039, 0.39, 3.6, 30], "600 K": [0.034, 0.34, 3.3, 30], "900 K": [0.031, 0.31, 3.1, 29]}, "conductivity_over_relaxation_time_by_axis_1e18_per_ohm_m_s": {"best conducting": {"300 K": [0.046, 0.46, 4.2, 39], "600 K": [0.041, 0.41, 4.0, 38], "900 K": [0.039, 0.39, 3.8, 36]}, "second": {"300 K": [0.041, 0.41, 3.9, 28], "600 K": [0.032, 0.32, 3.1, 29], "900 K": [0.029, 0.29, 2.9, 30]}, "third": {"300 K": [0.03, 0.3, 2.8, 24], "600 K": [0.028, 0.28, 2.8, 23], "900 K": [0.027, 0.27, 2.6, 21]}}, "fermi_level_above_the_conduction_band_bottom_eV": {"300 K": [-0.09, -0.03, 0.04, 0.18], "600 K": [-0.26, -0.14, -0.01, 0.17], "900 K": [-0.45, -0.27, -0.08, 0.15]}, "conductivity_mass_in_electron_masses": {"300 K": [0.72, 0.73, 0.78, 0.93], "600 K": [0.84, 0.84, 0.86, 0.94], "900 K": [0.9, 0.9, 0.91, 0.97]}, "seebeck_mass_in_electron_masses": {"300 K": [1.6, 1.7, 1.9, 2.1], "600 K": [2.0, 2.0, 2.0, 2.1], "900 K": [2.0, 2.0, 2.0, 2.0]}, "highest_power_factor_over_relaxation_time_1e10_W_per_m_K2_s": {"300 K": 15, "600 K": 39, "900 K": 63}, "doping_at_that_power_factor_per_cm3": {"300 K": 3e+20, "600 K": 7e+20, "900 K": 9e+20}, "seebeck_coefficient_at_that_power_factor_microvolt_per_K": {"300 K": -129, "600 K": -137, "900 K": -156}, "gap_of_these_bands_eV": 2.9}, "structure": {"cell": {"a": 14.21, "b": 6.067, "c": 5.247, "beta": 108.76}, "sites": [["Zn", "2a", 0, 0, 0], ["Zn", "4h", 0, 0.257, 0.5], ["In", "4i", 0.3077, 0, 0.8385], ["F", "4i", 0.0761, 0, 0.399], ["F", "4i", 0.4137, 0, 0.5643], ["F", "8j", 0.0788, 0.2413, 0.8953]], "relaxed_in": "r²SCAN+rVV10", "starting_structure": "a calculated one from the Alexandria database"}, "ground_state": {"method": "r²SCAN+rVV10", "program": "dft", "energy_above_hull_meV_per_atom": 62, "magnetic_order": "none"}, "notes_on_the_results": {"notes": ["The bands have a gap of 2.90 eV, against a gap of 2.91 eV without spin–orbit coupling.", "Within 0.3 eV of their bottom, the conduction bands have minima at a point near k = (0.99, 0.15, 0) (2 valleys) and at the zone-boundary point k = (0.5, 0.5, −0.5) (2 valleys, 0.04 eV higher). Here k is in the reciprocal axes of the conventional cell. Valleys with a barrier of under 15 meV between them count as one."]}, "run_times": {"this_property": ["r²SCAN single point, 2 runs (13 atoms): 9 s (48 k-points) and 22 s (200 k-points) on 4 vCPUs (AMD EPYC).", "r²SCAN single point with band energies (13 atoms, 48 k-points, bands at 105 k-points): 7 s on 16 vCPUs (AMD EPYC).", "r²SCAN single point with band energies, 2 runs (13 atoms, 48 k-points): 13 s (bands at 30 k-points) and 16 s (bands at 47 k-points) on 4 vCPUs (AMD EPYC).", "r²SCAN+SOC single point with band energies, 3 runs (13 atoms, 48 k-points): from 17 s (bands at 58 k-points) to 40 s (bands at 250 k-points) on 16 vCPUs (AMD EPYC), summing to 90 s.", "BoltzTraP2, band interpolation and Boltzmann transport (13 atoms, 4 bands, 440 irreducible k-points): 5 s on 4 vCPUs (Intel Xeon).", "BoltzTraP2, band interpolation and search for valleys (13 atoms, 4 bands, 440 irreducible k-points): 3 s on 4 vCPUs (Intel Xeon).", "Together these used 30 vCPU-minutes."]}}